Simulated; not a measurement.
{"step": "C2H2* → CHC* + H*", "face": "NiAl(110)", "about": "Part of a network of reactions for the thermal atomic layer deposition of NiAl on itself. The slab was cut from the crystal at rev-vdW-DF2's lattice (a = 2.881 Å), and is 6.2 Å thick, with its lowest 50% of atoms held and Al and Ni outermost. In rev-vdW-DF2 it had the lowest surface energy of 8 endings of 5 low-index faces that aren't polar, each in its smallest cell, at chemical potentials midway between those of the film's equilibria with its two neighbouring solids. In rev-vdW-DF2's tests of this slab with Cl, CO and an adatom, a finer k-mesh than the energies' moved an energy of adsorption by up to 0.02 eV (1.2%), a wider cell (where the site was the same) by 0.01 eV (1.1%), and more held layers by 0.04 eV (2.9%), where the percentages are of those energies' mean size.", "method": "Plane-wave PAW DFT in our DFT code. rev-vdW-DF2 made the structures and vibrations, from starts that learned potentials proposed, and r²SCAN+rVV10, optB88-vdW and RPBE are single points on those structures. optB88-vdW is close kin to rev-vdW-DF2, so their agreement shows little, and RPBE has no dispersion, so it binds large fragments too weakly. A star marks what is adsorbed. Each fragment is alone in its cell on a clean face, where a film that grows is crowded and rough. Energies are electronic, with no zero-point energy unless they say so. The slab is Al32Ni32, with its lowest 32 atoms held, in a cell of 0.94 nm² by 22.5 Å, with a dipole correction. Its k-mesh is 2×2 shifted for structures and 3×3 for energies, which are extrapolated from a Gaussian smearing of 0.2 eV. Each energy had a search for lower electronic states. rev-vdW-DF2's also tested for a magnet, and the other methods have spin only where it found one. Wavenumbers are with the slab held still, so by the reduced mass the stretch of a bond to one of its atoms is too low, by up to about half where that atom is much the lighter. Reactants and products are each at their lowest found, and apart, from runs that aren't among those timed here. Free molecules and solids were relaxed in rev-vdW-DF2 too, in cells and meshes of their own, and each method has one cutoff for them and the slab. Atoms count as bonded within 1.22 times the sum of their covalent radii plus 0.1 Å, and hollows of different stacking aren't told apart.", "search": "The learned potential PET-MAD began 18 scans and 40 guesses with the bonds half made, and refined the lowest, which it also tried at 24 other places. Another learned potential climbed from 32 copies of the lowest tops. DFT tried 3 of the lowest paths, and a lower one may exist. Moves between sites and conformers are taken to be faster than the step. One calculator jumped between all these structures, which is the likely cause of any warning on its trajectory's energy.", "known_errors": ["Against 15 barriers of small molecules on Ru, Rh, Ir and NiAl, derived from measurements (three are those of functionals that match molecular beams, one of them RPBE), the mean absolute error was 0.41 eV (46% of the mean size) in rev-vdW-DF2, 0.50 (55%) in r²SCAN+rVV10, 0.35 (39%) in optB88-vdW and 0.16 (18%) in RPBE. On average rev-vdW-DF2 put the 7 from the gas 0.56 eV (77%) too low, the 5 splittings on the surface 0.29 eV (31%) too low and the 3 recombinations 0.28 eV (22%) too high. In rev-vdW-DF2, 29 differences between them of over 0.2 eV (0.87 on average) were 58% off, and 86% had the right sign. So rev-vdW-DF2 missed our pass mark (0.2 eV and 25%, with differences under 50% off and 85% right in sign). RPBE met it. Trends between faces are barely tested. No measured case had a halogen, a precursor or a large ligand, or was on Mo or a silicide.", "A random 162 steps were searched again on PET-MAD alone, about three times as hard and from another seed. In rev-vdW-DF2 its top was over 0.1 eV lower (about 14% of a typical barrier) in 24, and that much higher in 11. Only 10 of the lower ones were converged saddles that lead to the products, and those were at most 0.5 eV lower.", "As a test of the program alone, VASP made r²SCAN+rVV10 single points on the same structures for 1099 steps of smaller fragments without spin. Its barriers differed from our DFT code's by a mean 0.004 eV (0.6% of their mean size), and by at most 0.03."], "outcome": "The top is a saddle that was converged on DFT's forces, with a negative curvature along its mode. DFT relaxations from its two sides gave the structures before and after it. Those could stop at 0.05 eV/Å, so either may be a shelf and no true minimum.", "top_above_the_reactants_eV": {"rev-vdW-DF2": 1.43, "r²SCAN+rVV10": 1.49, "optB88-vdW": 1.46, "RPBE": 1.56, "range": "0.13 eV, 9% of their mean size (0.06 eV without RPBE)"}, "top_above_the_free_molecule_eV": {"rev-vdW-DF2": -0.72, "r²SCAN+rVV10": -0.96, "optB88-vdW": -0.6, "RPBE": 0.09, "range": "1.05 eV, 177% of their mean size (0.36 eV without RPBE)", "signs": "differ, but only by RPBE's"}, "reaction_energy_eV": {"rev-vdW-DF2": 0.48, "r²SCAN+rVV10": 0.38, "optB88-vdW": 0.51, "RPBE": 0.63, "range": "0.25 eV, 50% of their mean size (0.13 eV without RPBE)", "signs": "agree"}, "rates": {"about": "By transition-state theory, at kT/h over the highest in free energy of the top and the two sides, with no tunnelling, diffusion or count of equivalent paths. Where two fragments meet, a constant is per site, and is to be multiplied by both coverages. The adsorbate's atoms vibrate harmonically on a rigid slab, with imaginary modes and those under 50 cm⁻¹ raised to that, which understates the entropy of what is loosely bound.", "°C": [200, 300, 400], "forward": {"rev-vdW-DF2_zero_point_change_to_the_top_eV": -0.17, "rev-vdW-DF2_prefactor_over_the_top_at_300_°C_per_s": "1.5e+13", "log10_rate_constant_per_s": {"rev-vdW-DF2": [-0.3, 2.1, 3.8], "r²SCAN+rVV10": [-1.0, 1.5, 3.3], "optB88-vdW": [-0.7, 1.8, 3.5], "RPBE": [-1.7, 1.0, 2.9], "range": [1.4, 1.1, 0.9], "range_without_RPBE": [0.7, 0.6, 0.5]}}, "backward": {"rev-vdW-DF2_zero_point_change_to_the_top_eV": -0.02, "rev-vdW-DF2_prefactor_over_the_top_at_300_°C_per_s": "8.7e+12", "log10_rate_constant_per_s": {"rev-vdW-DF2": [3.0, 4.8, 6.0], "r²SCAN+rVV10": [1.2, 3.3, 4.8], "optB88-vdW": [2.9, 4.7, 6.0], "RPBE": [3.3, 5.0, 6.2], "range": [2.1, 1.7, 1.4], "range_without_RPBE": [1.8, 1.5, 1.2]}}, "from_the_gas": {"about": "Of an ideal gas that is trapped at every collision, and then either leaves or takes this step, on 15 sites a nm².", "collisions_per_site_and_s_at_10_Pa": [16000.0, 14000.0, 13000.0], "log10_chance_per_collision": {"rev-vdW-DF2": [0.0, 0.0, 0.0], "r²SCAN+rVV10": [0.0, 0.0, 0.0], "optB88-vdW": [0.0, 0.0, 0.0], "RPBE": [-3.7, -3.7, -3.6], "range": [3.7, 3.7, 3.6], "range_without_RPBE": [0.0, 0.0, 0.0]}}}, "in_rev-vdW-DF2": {"apart": {"C2H2*": "C to 1 Al and 2 Ni (×2)", "CHC*": "C to 1 Al and 2 Ni (×2)", "H*": "H to 1 Al and 2 Ni"}, "along_the_path": {"before": {"eV_against_the_top_on_the_structures_mesh": -1.45, "parting_C3–H4_Å": 1.1, "bonded": "C to 1 Al and 2 Ni (×2)"}, "top": {"eV_against_the_top_on_the_structures_mesh": 0.0, "parting_C3–H4_Å": 1.53, "bonded": "C to 1 Al and 1 Ni; C to 1 Al and 2 Ni; H to 1 Ni"}, "after": {"eV_against_the_top_on_the_structures_mesh": -0.91, "parting_C3–H4_Å": 3.09, "bonded": "C to 1 Al and 1 Ni; C to 1 Al and 2 Ni; H to 1 Al and 2 Ni"}}, "at_the_top": {"bonds_to_the_slab_Å": {"C1–Al(s)": [2.01], "C1–Ni(s)": [2.05], "C3–Ni(s)": [1.98, 2.08], "C3–Al(s)": [2.02], "H4–Ni(s)": [1.5]}, "own_bonds_Å": {"C1–H2": 1.09, "C1–C3": 1.4}, "bader_charge_e": -1.54, "bader_charges_e": {"C1": -0.73, "H2": 0.07, "C3": -0.87, "H4": -0.01}, "work_function_eV": {"clean": 4.89, "with_it": 4.71}, "d_band_centre_of_the_bonded_atoms_when_clean_eV": -1.53, "largest_move_of_a_slab_atom_Å": 0.25, "wavenumbers_cm-1": "817i 247 333 359 375 483 531 635 958 1216 1851 3037", "structure_Å": "C1 0.00 0.00 1.47; H2 0.37 0.47 2.38; C3 -1.32 -0.01 1.01; H4 -1.89 -1.38 1.36; Al(s) 0.73 -1.33 0.15; Ni(s) -0.14 1.27 -0.14; Al(s) -2.74 1.12 0.12; Ni(s) -2.04 -1.45 -0.13"}}, "notes": ["No barrier was sought between the gas and its adsorbed state."], "run_times": ["a search for a fragment's poses with the learned potential PET-MAD (68 atoms): 82 s on 16 vCPUs (AMD EPYC).", "a search for a step's saddles with the learned potential PET-MAD (68 atoms): 563 s on 16 vCPUs (AMD EPYC).", "rev-vdW-DF2 search for a saddle and its ends in our DFT code, with the learned potential PET-MAD choosing the steps, 2 runs (68 atoms): 292 to 335 s each on 16 vCPUs (AMD EPYC).", "rev-vdW-DF2 relaxation of a slab in our DFT code (64 atoms): 23 s on 16 vCPUs (AMD EPYC).", "rev-vdW-DF2 single point on a slab in our DFT code, with a search for lower electronic states, 3 runs (64 to 68 atoms): 11 to 148 s each on 16 vCPUs (AMD EPYC).", "r²SCAN+rVV10 single point on a slab in our DFT code, with a search for lower electronic states, 2 runs (64 to 68 atoms): 71 to 81 s each on 16 vCPUs (AMD EPYC).", "optB88-vdW single point on a slab in our DFT code, with a search for lower electronic states, 2 runs (64 to 68 atoms): 18 to 28 s each on 16 vCPUs (AMD EPYC).", "RPBE single point on a slab in our DFT code, with a search for lower electronic states, 2 runs (64 to 68 atoms): 17 to 19 s each on 16 vCPUs (AMD EPYC).", "searches for saddles and their ends with a learned potential, and not DFT (68 atoms): 12 s on one shared H100.", "rev-vdW-DF2 force constants of an adsorbate by finite differences in our DFT code (68 atoms): 246 s on 16 vCPUs (AMD EPYC)."]}